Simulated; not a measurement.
{"material": "amorphous HfO₂", "defect": "Re in place of Hf", "method": "These results are calculated by density functional theory, in the hybrid HSE06 unless a key names another functional. The film is modelled by 6 periodic cells, with no surface, which were chosen from 12 for a low energy and a wide gap. First the learned potential PET-MAD-S 1.6 quenched them from the melt at about 70 K/ps, with springs to keep hot anions from pairing. r²SCAN then aged each by keeping whichever of over 100 local disturbances lowered it, and r²SCAN+rVV10 relaxed it to zero stress. Plain r²SCAN then relaxed its atoms once more. Each site is a random Hf atom of a cell. The film only relaxes about the defect, and isn't melted or annealed with it, so an impurity that was there during growth may be bonded otherwise. Our plane-wave PAW DFT code relaxed each charge at fixed volume and spin, first in r²SCAN (500 eV) from distorted starts and from the neighbouring charges' structures, and then in HSE06 (450 eV) from the best of those, at Γ. Spin–orbit coupling and zero-point motion are left out. Charged cells have Kumagai and Oba's correction, and vertical levels that of Gake et al., both in our own code, with the film's dielectric constants from perturbation theory in r²SCAN, at Γ in one to three of its cells.", "known_error": "In our tests, mostly on vacancies, H and main-group guests in oxides and nitrides, a site's thermodynamic level in HSE06 moved by 0.05 eV in VASP at the same structures (root mean square), by 0.2 in a cell four times as large, and by 0.2 with 60% more starts, which moved a mean of six sites by 0.1. Most hardly moved, and a few by 1 eV or more. Those starts moved HSE06's vertical levels by 0.4 eV, and formation energies in both HSE06 and r²SCAN by 0.2, apart from two sites in Si₃N₄. Where we compared them, HSE06's gaps of such cells lay from about 1.5 eV under measured ones (SiO₂ and AlN) to about 1 over (Nb₂O₅), so whether a level near an edge is in a real film's gap isn't settled.", "check_against_measurements": "In HSE06, eleven vertical levels in amorphous oxides were 0.9 eV from measured absorption, photoemission and detrapping energies (root mean square), which misses our bar of 0.6, though an absorption also has the attraction that these leave out. The error in a change was 1.2 eV, against 2.1 for predicting none. HSE06's thermodynamic levels in two silicate glasses failed against redox potentials in melts: under 80% of pairs were in order, and changes were worse than predicting none. A melt compensates each charge and these cells don't, and the errors follow the defect's charge, by about 1 eV for each unit.", "definitions": "A level is the Fermi level at which two relaxed charges are equal in energy, whatever barrier lies between them. A vertical level keeps the atoms of its first charge, and has no attraction between electron and hole. Each method's edges are its own highest filled and lowest empty levels of the same cell with nothing added. They can be tail states, and they and the film's own traps can lie on the miscoordinated atoms that a fast quench leaves. U is the level at which a charge gains an electron less that at which it loses one. It is given only at sites where every carrier is on or beside the defect, and the spin on the Re changes in both steps with no bond between anions made or broken, so its mean needn't be the difference of the mean levels. A carrier counts as spread if under about half of it lies in a sphere of 15 atoms' volume. So small a cell can't hold a shallow, hydrogen-like state. A state with no unpaired electron is spin-restricted. Each method has its own state of each charge, which is the lowest that it found, except that one with a spread carrier has to be 0.7 eV lower to count, and one with a carrier trapped elsewhere 0.5 eV. Charges that weren't tried can be lower, as the film itself can trap further carriers. A bond is any contact within 0.45 Å of the covalent radii's sum that no third atom bridges at over 80°. Formation energies have the Fermi level at the method's own valence edge, and exchange atoms with hcp Re and hcp Hf. They leave out what the glass itself gained, where undoing the defect shows a gain. If the Re held all the change, its formal valence would be the charge plus 4.", "charges_tried": ["+3", "+2", "+1", "0", "−1"], "sites": 6, "levels": [{"charges": "+3/+2", "above_valence_edge_in_hse06_ev": {"mean": 1.33, "standard_deviation": 0.09, "sites": 6}, "below_conduction_edge_in_hse06_ev": {"mean": 4.29, "standard_deviation": 0.2, "sites": 6}, "above_valence_edge_by_site_in_hse06_ev": [1.31, 1.5, 1.23, 1.3, 1.3, 1.33], "above_valence_edge_in_r2scan_ev": {"mean": 0.82, "standard_deviation": 0.11, "sites": 6}}, {"charges": "+2/+1", "above_valence_edge_in_hse06_ev": {"mean": 1.87, "standard_deviation": 0.27, "sites": 6}, "below_conduction_edge_in_hse06_ev": {"mean": 3.75, "standard_deviation": 0.35, "sites": 6}, "above_valence_edge_by_site_in_hse06_ev": [1.66, 2.35, 1.7, 1.65, 1.91, 1.95], "above_valence_edge_in_r2scan_ev": {"mean": 1.29, "standard_deviation": 0.25, "sites": 6}}, {"charges": "+1/0", "above_valence_edge_in_hse06_ev": {"mean": 2.83, "standard_deviation": 0.22, "sites": 6}, "below_conduction_edge_in_hse06_ev": {"mean": 2.79, "standard_deviation": 0.22, "sites": 6}, "above_valence_edge_by_site_in_hse06_ev": [2.83, 2.49, 2.78, 3.18, 2.86, 2.85], "above_valence_edge_in_r2scan_ev": {"mean": 2.21, "standard_deviation": 0.22, "sites": 6}}, {"charges": "0/−1", "above_valence_edge_in_hse06_ev": {"mean": 3.78, "standard_deviation": 0.43, "sites": 6}, "below_conduction_edge_in_hse06_ev": {"mean": 1.84, "standard_deviation": 0.4, "sites": 6}, "above_valence_edge_by_site_in_hse06_ev": [4.32, 3.51, 3.5, 3.24, 4.18, 3.9], "above_valence_edge_in_r2scan_ev": {"mean": 2.99, "standard_deviation": 0.4, "sites": 6}}], "vertical_levels": [{"from_charge": "+3", "to_charge": "+2", "above_valence_edge_in_hse06_ev": {"mean": 2.33, "standard_deviation": 0.18, "sites": 6}, "below_conduction_edge_in_hse06_ev": {"mean": 3.29, "standard_deviation": 0.28, "sites": 6}, "above_valence_edge_by_site_in_hse06_ev": [2.43, 2.63, 2.12, 2.29, 2.24, 2.24]}, {"from_charge": "+2", "to_charge": "+3", "above_valence_edge_in_hse06_ev": {"mean": 0.34, "standard_deviation": 0.04, "sites": 6}, "below_conduction_edge_in_hse06_ev": {"mean": 5.27, "standard_deviation": 0.09, "sites": 6}, "above_valence_edge_by_site_in_hse06_ev": [0.37, 0.28, 0.35, 0.32, 0.35, 0.39]}, {"from_charge": "+2", "to_charge": "+1", "above_valence_edge_in_hse06_ev": {"mean": 2.96, "standard_deviation": 0.31, "sites": 6}, "below_conduction_edge_in_hse06_ev": {"mean": 2.66, "standard_deviation": 0.36, "sites": 6}, "above_valence_edge_by_site_in_hse06_ev": [2.55, 3.39, 3.06, 2.67, 2.96, 3.11]}, {"from_charge": "+1", "to_charge": "+2", "above_valence_edge_in_hse06_ev": {"mean": 0.82, "standard_deviation": 0.17, "sites": 6}, "below_conduction_edge_in_hse06_ev": {"mean": 4.8, "standard_deviation": 0.23, "sites": 6}, "above_valence_edge_by_site_in_hse06_ev": [0.78, 1.09, 0.8, 0.6, 0.91, 0.72]}, {"from_charge": "+1", "to_charge": "0", "above_valence_edge_in_hse06_ev": {"mean": 4.07, "standard_deviation": 0.13, "sites": 6}, "below_conduction_edge_in_hse06_ev": {"mean": 1.55, "standard_deviation": 0.06, "sites": 6}, "above_valence_edge_by_site_in_hse06_ev": [4.17, 3.85, 4.21, 4.07, 4.11, 4.01]}, {"from_charge": "0", "to_charge": "+1", "above_valence_edge_in_hse06_ev": {"mean": 1.62, "standard_deviation": 0.38, "sites": 6}, "below_conduction_edge_in_hse06_ev": {"mean": 3.99, "standard_deviation": 0.42, "sites": 6}, "above_valence_edge_by_site_in_hse06_ev": [1.59, 1.28, 1.19, 2.27, 1.71, 1.7]}, {"from_charge": "0", "to_charge": "−1", "above_valence_edge_in_hse06_ev": {"mean": 4.97, "standard_deviation": 0.26, "sites": 6}, "below_conduction_edge_in_hse06_ev": {"mean": 0.65, "standard_deviation": 0.26, "sites": 6}, "above_valence_edge_by_site_in_hse06_ev": [5.18, 4.82, 4.67, 4.81, 5.38, 4.94]}, {"from_charge": "−1", "to_charge": "0", "above_valence_edge_in_hse06_ev": {"mean": 2.28, "standard_deviation": 0.65, "sites": 6}, "below_conduction_edge_in_hse06_ev": {"mean": 3.33, "standard_deviation": 0.63, "sites": 6}, "above_valence_edge_by_site_in_hse06_ev": [3.4, 2.22, 2.24, 1.4, 2.39, 2.05]}], "u_by_charge_in_hse06_ev": {"+2": {"mean": 0.55, "standard_deviation": 0.19, "sites": 6}, "+1": {"mean": 0.96, "standard_deviation": 0.46, "sites": 6}, "0": {"mean": 0.94, "standard_deviation": 0.51, "sites": 6}}, "states_in_hse06": [{"charge": "+3", "sites_where_it_is_the_lowest_of_the_charges_tried_somewhere_in_the_gap": 6, "sites_by_unpaired_electrons": {"0": 6}, "bonds_of_the_added_Re": {"O": {"mean_number": 6.7, "mean_length_angstrom": 1.93}}, "formation_energy_in_r2scan_ev": {"mean": 3.71, "standard_deviation": 0.64, "sites": 6}}, {"charge": "+2", "sites_by_where_its_carriers_lie": {"on or beside the defect": 6}, "sites_where_it_is_the_lowest_of_the_charges_tried_somewhere_in_the_gap": 6, "sites_by_unpaired_electrons": {"1": 6}, "sites_by_element_with_most_spin": {"Re": 6}, "spin_on_the_added_Re_where_the_state_has_unpaired_electrons": {"mean": 0.72, "standard_deviation": 0.02, "sites": 6}, "bonds_of_the_added_Re": {"O": {"mean_number": 6.7, "mean_length_angstrom": 1.97}}, "formation_energy_in_r2scan_ev": {"mean": 4.53, "standard_deviation": 0.55, "sites": 6}}, {"charge": "+1", "sites_by_where_its_carriers_lie": {"on or beside the defect": 6}, "sites_where_it_is_the_lowest_of_the_charges_tried_somewhere_in_the_gap": 6, "sites_by_unpaired_electrons": {"2": 6}, "sites_by_element_with_most_spin": {"Re": 6}, "spin_on_the_added_Re_where_the_state_has_unpaired_electrons": {"mean": 1.46, "standard_deviation": 0.05, "sites": 6}, "bonds_of_the_added_Re": {"O": {"mean_number": 6.7, "mean_length_angstrom": 2.02}}, "formation_energy_in_r2scan_ev": {"mean": 5.83, "standard_deviation": 0.39, "sites": 6}}, {"charge": "0", "sites_by_where_its_carriers_lie": {"on or beside the defect": 6}, "sites_where_it_is_the_lowest_of_the_charges_tried_somewhere_in_the_gap": 6, "sites_by_unpaired_electrons": {"3": 5, "1": 1}, "sites_by_element_with_most_spin": {"Re": 6}, "spin_on_the_added_Re_where_the_state_has_unpaired_electrons": {"mean": 1.98, "standard_deviation": 0.58, "sites": 6}, "bonds_of_the_added_Re": {"O": {"mean_number": 6.2, "mean_length_angstrom": 2.05}}, "formation_energy_in_r2scan_ev": {"mean": 8.04, "standard_deviation": 0.49, "sites": 6}}, {"charge": "−1", "sites_by_where_its_carriers_lie": {"on or beside the defect": 6}, "sites_where_it_is_the_lowest_of_the_charges_tried_somewhere_in_the_gap": 6, "sites_by_unpaired_electrons": {"2": 4, "4": 2}, "sites_by_element_with_most_spin": {"Re": 6}, "spin_on_the_added_Re_where_the_state_has_unpaired_electrons": {"mean": 2.07, "standard_deviation": 0.79, "sites": 6}, "bonds_of_the_added_Re": {"O": {"mean_number": 5.5, "mean_length_angstrom": 2.07}}, "formation_energy_in_r2scan_ev": {"mean": 11.03, "standard_deviation": 0.47, "sites": 6}}], "film": {"cells": 6, "atoms_in_a_cell": {"Hf": 36, "O": 72}, "atoms_of_all_its_cells_by_number_of_bonds_in_r2scan": {"Hf": {"5": 4, "6": 77, "7": 113, "8": 20, "9": 2}, "O": {"2": 9, "3": 265, "4": 152, "5": 6}}, "density_in_r2scan_rvv10_g_per_cm3": 9.64, "static_dielectric_constant_in_r2scan": 19.14, "electronic_dielectric_constant_in_r2scan": 4.52, "gap_in_hse06_ev": 5.62, "gap_in_r2scan_ev": 4.49, "cells_found_to_trap_one_hole_stably_with_nothing_added_in_hse06": "6 of 6", "level_of_that_hole_above_valence_edge_in_hse06_ev": {"mean": 1.0, "standard_deviation": 0.14, "sites": 6}, "cells_found_to_trap_one_electron_stably_with_nothing_added_in_hse06": "5 of 5", "level_of_that_electron_above_valence_edge_in_hse06_ev": {"mean": 5.04, "standard_deviation": 0.13, "sites": 5}}, "run_times": ["a batch of r²SCAN relaxations in our DFT code, 129 runs (108 atoms): 16 to 1,309 s each on 16 vCPUs (AMD EPYC).", "a batch of HSE06 relaxations in our DFT code, 44 runs (108 atoms): 46 to 1,288 s each on 16 vCPUs (AMD EPYC, Intel Xeon).", "a batch of HSE06 single points in our DFT code, 6 runs (108 atoms): 942 to 1,775 s each on 16 vCPUs (AMD EPYC, Intel Xeon)."]}